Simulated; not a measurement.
{"formula": "WPd4Pt4", "space_group": "I4/mmm", "property": "plasma frequency and Fermi velocity", "method": {"name": "r²SCAN", "program": "The DFT code and BoltzTraP2 26.3.1", "known_error": "In our tests on 28 metals, its plasma frequencies missed the measured ones by 13% in the median and were mostly too high, most of all in the magnets Fe and FeSn, at 1.7 and 2.6 times the measured."}, "notes": ["BoltzTraP2 interpolated the bands from 997 irreducible k-points. The sums over the Fermi surface are at 300 K, without spin–orbit coupling. The plasma frequency is Drude's, unscreened. All electrons are taken to have one mean free path λ, which isn't calculated. Correlations that make electrons heavier are left out."], "structure": {"cell": {"a": 8.328, "c": 3.916}, "sites": [["W", "2a", 0, 0, 0], ["Pd", "8i", 0.3292, 0, 0], ["Pt", "8h", 0.3384, 0.3384, 0]], "relaxed_in": "r²SCAN", "starting_structure": "a calculated one from the Alexandria database"}, "values": {"plasma_frequency_eV": 4.82, "rms_fermi_velocity_1e5_m_per_s": 3.75, "resistivity_times_mean_free_path_1e-16_ohm_m2": 9.47, "lowest_plasma_frequency_eV": 4.4, "highest_plasma_frequency_eV": 5.01, "resistivity_times_mean_free_path_along_best_axis_1e-16_ohm_m2": 8.94, "resistivity_times_mean_free_path_along_worst_axis_1e-16_ohm_m2": 10.7}, "ground_state": {"method": "r²SCAN", "program": "dft", "energy_above_hull_meV_per_atom": 0, "magnetic_order": "none"}, "notes_on_the_results": {"notes": ["The plasma frequency is 5.01 eV in the ab plane and 4.40 along c, with a root mean square of 4.82. On their own k-mesh, these sums have 0.95 states per eV and atom at the Fermi level.", "The resistivity times λ is 8.94 × 10⁻¹⁶ Ω m² in the ab plane and 10.7 along c, with a harmonic mean of 9.47."]}, "run_times": {"this_property": ["r²SCAN single point with band energies (9 atoms, 320 k-points, bands at 78 k-points): 14 s on 4 vCPUs (AMD EPYC).", "r²SCAN single point with band energies, 6 runs (9 atoms, 320 k-points): from 7 s (bands at 159 k-points) to 24 s (bands at 997 k-points) on 16 vCPUs, summing to 84 s.", "BoltzTraP2, band interpolation and Boltzmann transport, 4 runs (9 atoms, 7 bands): from 7 s (78 irreducible k-points) to 11 s (997 irreducible k-points) on 4 vCPUs (AMD EPYC), summing to 33 s.", "Together these used 26 vCPU-minutes."]}}